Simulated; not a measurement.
{"property": "formation energy and charge levels of a defect in a 2D semiconductor or insulator", "host": "monolayer GaSe (GaSe type)", "formula": "GaSe", "defect": "an adatom of Cl", "symbol": "Cl_ad", "series": ["Adatoms on monolayer GaSe, with what is put in changing", "Monolayers with Cl as an adatom, with the host changing"], "method": "Plane-wave PAW DFT in our DFT code, on a free-standing monolayer that repeats only in its plane, with no symmetry and no vibrations. r²SCAN+rVV10 made 94 rough relaxations in a cell of 48 sites at one k-point, from different sites, remade bonds, random moves and net spins, and from the lowest neutral shapes among 120 relaxations in the learned potential PET-MAD and in another. r²SCAN+rVV10 relaxed the lowest few at each charge in the main cell of 144 sites at Γ, and HSE06, which has no dispersion here, relaxed the lowest few of those, and each charge's shape at the next. r²SCAN+rVV10 also tried HSE06's lowest. rev-vdW-DF2 relaxed only r²SCAN+rVV10's lowest, or failing that HSE06's. Each of these three functionals has its own lattice, which is held. Forces were brought under 0.025 eV/Å. The charges from −2 to +2 were tried. The screened hybrid is a single point on HSE06's structure. It is r²SCAN with a share of exact exchange that follows the sheet's calculated screening, from 13% at short range to 100% at long range. Spin–orbit coupling is only in the values that name it, which are single points with any moment along the normal. Each listed charge's lowest state in the main cell was tested by our DFT code's search for lower electronic states. A charged cell is corrected to a lone defect by our own form of the dielectric-slab correction (after Komsa and others, Phys. Rev. X 4, 031044), with r²SCAN+rVV10's static polarisabilities and the far atoms' potentials.", "lab_check_and_known_error": "This kind missed its lab check for levels, sites and ionisation energies, and passed it for the type of doping. The levels were measured by tunnelling in Mo and W dichalcogenides on substrates, while these sheets are free, and are themselves uncertain by 0.1 to 0.35 eV. With spin–orbit shifts added, HSE06's one-electron levels missed 21 measured depths by 0.30 eV on average (14% of the gap, against a mark of 10%), mostly by being shallower, and ordered 87% of clearly different pairs rightly. Its charge transition levels missed 12 by 0.29 eV (15%), the screened hybrid's by 0.27 (14%), and both ordered only 55% rightly. HSE06 had the measured type of doping in 24 of 26 cases, and the site, shape or spin in 10 of 14, some of them measured on thicker crystals, and two hosts' ionisation energies missed by 3% on average. Before doubtful measurements were set aside those were 25 of 29, 10 of 15 and, for three hosts, 6%. No formation energy was checked against a measurement. In r²SCAN+rVV10, and mostly in Mo and W dichalcogenides, a cell about twice as large moved formation energies and levels by 0.02 eV on average (under 1% of the mean energy or gap), though a shallow carrier's can move by 0.2. In that functional VASP repeated 49 formation energies to 0.02 eV on average (0.7% of their mean size), and 99 levels to under 0.01 eV (0.3% of the gap). In 59 cases from across this kind, a search with three times the starts found an HSE06 state that was over 0.1 eV lower (4% of a typical gap) at 10 of 195 charges, by up to 0.85 eV, though at none in a Mo or W dichalcogenide.", "definitions": "A defect counts as named while its guests stay near their sites and no other atom leaves its own by most of a bond. Other defects of the same atoms, such as swaps, weren't searched in full. Charge transition levels are thermodynamic, between the lowest shapes and spins found at each charge, and include the weakly screened energy of charging a sheet in vacuum. Of the band gaps, only the screened hybrid's and G₀W₀'s have that energy too, so a level just beyond another method's edge (a negative depth) can be inside a free sheet's gap. The screened hybrid's depths can be a few tenths of an eV too large, as its gap is mostly wider than G₀W₀'s and lacks spin–orbit coupling. A substrate or a dielectric would narrow the gap, and make donors and acceptors shallower. A carrier spreads over the cell if its mean weight on the outer half of the atoms is over 60% of that on all. A charge that is only such a carrier isn't counted, and a method that doesn't hold a charge has no value for its levels. A defect that is positive at mid-gap acts as a donor, and one that is negative as an acceptor, while a neutral one may still be a deep trap. There two charges are given where a level lies within 0.1 eV, and a neutral defect's spread carrier counts as given up. The screening length is 2π times the in-plane polarisability. One-electron levels are Kohn–Sham eigenvalues above that method's valence band, aligned by the far atoms with no charge correction. They're among the ten bands on either side of the last filled one, less those that spread over the cell. Without spin or spin–orbit coupling each holds two electrons. HSE06's solid reservoirs have r²SCAN+rVV10's cells, which are scaled to its own minimum unless they hold layers, chains or molecules. In a limit that is rich in one of the host's elements, the monolayer sets the other's, and no further compound is considered. A method in which the monolayer is unstable against its elements has no such limits. Heights count from the bent sheet, and nearest atoms are in Å from the defect's middle, with z along the normal. Moments are Hirshfeld's. A small v is a vacancy.", "notes": ["At the charge +2, r²SCAN+rVV10 didn't hold a further hole at the defect.", "At the charge -2, r²SCAN+rVV10 didn't hold a further electron at the defect."], "host_values": {"lattice_constants_Å": {"HSE06": [3.776], "r²SCAN+rVV10": [3.751], "rev-vdW-DF2": [3.793]}, "bonds_in_HSE06_Å": {"Ga–Ga": [2.46], "Ga–Se": [2.47]}, "band_gap_eV": {"HSE06": 2.85, "screened hybrid": 3.74, "r²SCAN+rVV10": 2.59, "rev-vdW-DF2": 1.86, "r²SCAN+rVV10 with spin–orbit coupling": 2.57, "G₀W₀ from r²SCAN, on HSE06's structure": 3.68}, "valence_band_from_the_vacuum_eV": {"HSE06": -6.31, "screened hybrid": -6.79, "r²SCAN+rVV10": -6.08, "rev-vdW-DF2": -6.02, "r²SCAN+rVV10 with spin–orbit coupling": -6.06}, "static_screening_length_in_r²SCAN+rVV10_Å": 37.5, "carriers_trapped_by_the_perfect_sheet": {"about": "In the same cells and methods, the sheet with no defect was searched for a pair of holes or of electrons that traps itself, from joined atoms and broken bonds, and in HSE06 for a single carrier, from a few distortions. A positive depth means that they are lower trapped than in the band, and a negative one that the state is metastable. No barrier to trapping was calculated, and none of this was checked against a measurement.", "states": [{"carriers": "two electrons", "structure_in_HSE06": "One Ga lies 0.44 Å inwards and 0.91 Å sideways from a site of Ga, with 2 Ga at 2.42 and 2.65 Å and 2 Se at 2.49 Å. From it, that site's other neighbours are 1 Se at 3.48 Å. One Ga lies 0.45 Å inwards and 0.92 Å sideways from a site of Ga, with 2 Ga at 2.42 and 2.65 Å and 2 Se at 2.48 and 2.50 Å. From it, that site's other neighbours are 1 Se at 3.50 Å. Those two sites are 4.51 Å apart.", "transition": "(0/-2)", "below_the_conduction_band_eV": {"HSE06": -0.55, "screened hybrid": -0.11, "r²SCAN+rVV10": -0.57}}, {"carriers": "a hole", "structure_in_HSE06": "No bond is made or broken. The largest moment is 0.08 μB, on Se.", "transition": "(+1/0)", "above_the_valence_band_eV": {"HSE06": -0.27, "screened hybrid": 0.17}}, {"carriers": "two holes", "structure_in_HSE06": "Of the host's atoms, these have drawn apart: Ga–Ga from 2.46 to 4.26 Å.", "transition": "(+2/0)", "above_the_valence_band_eV": {"HSE06": -0.57, "screened hybrid": -0.21, "r²SCAN+rVV10": -0.91}}]}, "formation_energy_eV_per_formula_unit": {"HSE06": -1.42, "r²SCAN+rVV10": -1.26, "rev-vdW-DF2": -1.06}}, "formation_energy_when_neutral_eV": {"caution": "Some of these results are doubtful; see the notes after them.", "from Cl₂ gas": {"HSE06": 0.21, "r²SCAN+rVV10": 0.1, "rev-vdW-DF2": 0.14}, "notes_on_the_results": {"caution": ["In HSE06 the neutral adatom has moved one of the sheet's atoms 1.7 Å off its site, so this isn't a plain adatom's value."]}}, "energy_released_as_the_free_neutral_atom_joins_the_sheet_eV": {"HSE06": 1.09, "r²SCAN+rVV10": 1.21, "rev-vdW-DF2": 1.27}, "charge_with_the_Fermi_level_at_mid_gap": {"HSE06": "+1 or 0", "screened hybrid": "0", "r²SCAN+rVV10": "0 or -1", "rev-vdW-DF2": "+1 or 0"}, "charges_stable_within_the_gap": {"HSE06": [1, 0, -1], "screened hybrid": [1, 0, -1]}, "charge_transition_levels": [{"transition": "(+1/0)", "caution": "Some of these results are doubtful; see the notes after them.", "from_the_vacuum_eV": {"HSE06": -4.96, "screened hybrid": -5.11, "r²SCAN+rVV10": -4.98, "rev-vdW-DF2": -5.01, "r²SCAN+rVV10 with spin–orbit coupling": -4.97}, "above_the_valence_band_eV": {"HSE06": 1.35, "screened hybrid": 1.68, "r²SCAN+rVV10": 1.11, "rev-vdW-DF2": 1.01, "r²SCAN+rVV10 with spin–orbit coupling": 1.08}, "below_the_conduction_band_eV": {"HSE06": 1.5, "screened hybrid": 2.06, "r²SCAN+rVV10": 1.48, "rev-vdW-DF2": 0.86, "r²SCAN+rVV10 with spin–orbit coupling": 1.49}, "notes_on_the_results": {"caution": ["In HSE06 the neutral adatom has moved one of the sheet's atoms 1.7 Å off its site, so this isn't a plain adatom's value."]}}, {"transition": "(0/-1)", "caution": "Some of these results are doubtful; see the notes after them.", "from_the_vacuum_eV": {"HSE06": -4.69, "screened hybrid": -4.68, "r²SCAN+rVV10": -4.69, "rev-vdW-DF2": -4.98, "r²SCAN+rVV10 with spin–orbit coupling": -4.69}, "above_the_valence_band_eV": {"HSE06": 1.62, "screened hybrid": 2.11, "r²SCAN+rVV10": 1.39, "rev-vdW-DF2": 1.04, "r²SCAN+rVV10 with spin–orbit coupling": 1.37}, "below_the_conduction_band_eV": {"HSE06": 1.22, "screened hybrid": 1.63, "r²SCAN+rVV10": 1.2, "rev-vdW-DF2": 0.82, "r²SCAN+rVV10 with spin–orbit coupling": 1.2}, "notes_on_the_results": {"caution": ["In HSE06 the neutral adatom has moved one of the sheet's atoms 1.7 Å off its site, so this isn't a plain adatom's value."]}}], "agreement_of_the_methods": "HSE06, r²SCAN+rVV10 and rev-vdW-DF2 agree on the sign of the formation energy from the elements, and span 0.11 eV, or 52% of the largest. HSE06, screened hybrid, r²SCAN+rVV10 and rev-vdW-DF2 agree on its charge at mid-gap, though a level lies close to there. From the vacuum, the 4 functionals' (+1/0) levels span 0.15 eV, or 5% of HSE06's gap. From the vacuum, the 4 functionals' (0/-1) levels span 0.30 eV, or 11% of HSE06's gap.", "states": [{"charge": 1, "method": "HSE06", "net_spin_μB": 0, "structure": "One Ga lies 1.52 Å outwards from a site of Ga, with 1 Cl at 2.15 Å and 3 Se at 2.41 (×2) and 2.44 Å. From it, that site's other neighbours are 1 Ga at 4.11 Å. One Se lies 1.00 Å from the sheet's middle plane, with 4 Ga at 2.44, 2.55 and 2.68 (×2) Å. One Cl lies 2.21 Å outwards and 0.95 Å sideways from a site of Se, with 1 Ga at 2.15 Å. From it, that site's other neighbours are 2 Ga at 4.69 Å. Those two sites are 2.46 Å apart. The sheet bends by 0.3 Å across the cell.", "Bader_charges_e": ["Ga +1.29", "Se -0.86", "Cl -0.58"], "one_electron_levels_in_the_gap_eV": {"HSE06": ["2.54: empty, 52% on Ga, 46% on Se"], "r²SCAN+rVV10 with spin–orbit coupling": ["2.11 (×2): empty", "2.42 (×2): empty", "2.47 (×4): empty"]}, "charge_correction_eV": 0.7, "nearest_atoms": ["Ga 0.00 -1.01 2.78", "Se 0.00 0.58 0.92", "Cl 0.00 0.23 4.53", "Se 2.09 -2.21 2.69", "Se -2.09 -2.21 2.69", "Ga 0.00 -0.63 -1.32", "Ga -2.06 2.29 0.85", "Ga 2.06 2.29 0.85", "Se -1.82 4.34 2.19", "Se 1.82 4.34 2.19", "Ga -1.98 2.40 -1.58", "Ga 1.98 2.40 -1.58", "Se 0.00 1.35 -2.68", "Se 3.70 1.25 2.32", "Se -3.70 1.25 2.32", "Ga 3.79 -0.99 1.32", "Ga -3.79 -0.99 1.32"], "next_states_found": [{"higher_by_eV": {"HSE06": 0.4}, "net_spin_μB": 0, "structure": "One Ga lies 1.81 Å outwards from a site of Ga, with 1 Cl at 2.15 Å and 3 Se at 2.43 Å. From it, that site's other neighbours are 1 Ga at 5.08 Å. One Cl lies 2.81 Å beyond the sheet's outer plane of atoms, in line with a site of Ga along the normal, with 1 Ga at 2.15 Å."}]}, {"charge": 0, "method": "HSE06", "net_spin_μB": 1, "structure": "One Ga lies 1.72 Å outwards from a site of Ga, with 1 Cl at 2.18 Å and 3 Se at 2.43 Å. From it, that site's other neighbours are 1 Ga at 4.21 Å. One Cl lies 2.75 Å beyond the sheet's outer plane of atoms, in line with a site of Ga along the normal, with 1 Ga at 2.18 Å.", "largest_moments_μB": ["Ga 0.48", "Se 0.13", "Se 0.13", "Se 0.13"], "Bader_charges_e": ["Ga +1.28", "Cl -0.61"], "one_electron_levels_in_the_gap_eV": {"HSE06": ["0.48: up, filled, 51% on Se, 49% on Ga", "2.05: down, empty, 54% on Ga, 46% on Se"], "r²SCAN+rVV10 with spin–orbit coupling": ["0.39: filled", "1.54: empty"]}, "nearest_atoms": ["Ga 0.00 0.00 2.99", "Cl 0.00 0.00 5.17", "Se 0.00 2.39 2.53", "Se 2.07 -1.19 2.54", "Se -2.07 -1.19 2.53", "Ga 0.00 0.00 -1.22", "Ga 1.87 -3.29 1.25", "Ga 3.78 0.03 1.25", "Ga -1.91 3.26 1.25", "Ga 1.92 3.26 1.25", "Ga -1.87 -3.29 1.25", "Ga -3.78 0.03 1.25"], "next_states_found": [{"higher_by_eV": {"HSE06": 0.07}, "net_spin_μB": 1, "structure": "One Ga lies 1.78 Å outwards from a site of Ga, with 1 Cl at 2.16 Å and 3 Se at 2.41 and 2.44 (×2) Å. From it, that site's other neighbours are 1 Ga at 4.17 Å. One Cl lies 2.73 Å beyond the sheet's outer plane of atoms, leaning from its nearest atom, with 1 Ga at 2.16 Å. Around a taken site of Ga, Ga–Se has closed from 4.22 to 3.25 Å."}]}, {"charge": -1, "method": "HSE06", "net_spin_μB": 0, "structure": "One Ga lies 1.65 Å outwards from a site of Ga, with 1 Cl at 2.21 Å and 3 Se at 2.43 Å. From it, that site's other neighbours are 1 Ga at 3.64 Å. One Cl lies 2.71 Å beyond the sheet's outer plane of atoms, in line with a site of Ga along the normal, with 1 Ga at 2.21 Å.", "Bader_charges_e": ["Ga +1.27", "Cl -0.64"], "one_electron_levels_in_the_gap_eV": {"HSE06": ["0.06 (×2): filled, 64% on Se, 36% on Ga", "0.62: filled, 55% on Se, 45% on Ga"], "r²SCAN+rVV10 with spin–orbit coupling": ["0.06 (×4): filled", "0.65 (×2): filled"]}, "charge_correction_eV": 0.81, "nearest_atoms": ["Ga 0.00 0.00 2.95", "Cl 0.00 0.00 5.16", "Ga 0.00 0.00 -0.68", "Se -2.09 -1.20 2.60", "Se 0.00 2.41 2.60", "Se 2.08 -1.20 2.59", "Ga -3.74 0.01 1.22", "Ga -1.88 3.24 1.22", "Ga 1.88 3.24 1.22", "Ga 3.74 0.01 1.22", "Ga -1.87 -3.24 1.22", "Ga 1.87 -3.25 1.22"], "next_states_found": [{"higher_by_eV": {"HSE06": 0.34}, "net_spin_μB": 0, "structure": "One Cl lies 2.23 Å beyond the sheet's outer plane of atoms, in a hollow, with 3 Se at 3.09 (×2) and 3.11 Å. No covalent bond's length joins the Cl to the sheet."}]}], "lowest_neutral_shapes_of_the_search": [{"method": "r²SCAN+rVV10, roughly, in the small cell", "above_the_lowest_eV": 0.0, "net_spin_μB": 1, "structure": "One Ga lies 1.69 Å outwards from a site of Ga, with 1 Cl at 2.17 Å and 3 Se at 2.42 Å. From it, that site's other neighbours are 1 Ga at 4.09 Å. One Cl lies 2.70 Å beyond the sheet's outer plane of atoms, in line with a site of Ga along the normal, with 1 Ga at 2.17 Å."}, {"method": "r²SCAN+rVV10, roughly, in the small cell", "above_the_lowest_eV": 0.06, "net_spin_μB": 1, "structure": "One Ga lies 1.77 Å outwards from a site of Ga, with 1 Cl at 2.15 Å and 3 Se at 2.40 and 2.42 (×2) Å. From it, that site's other neighbours are 1 Ga at 4.07 Å. One Cl lies 2.70 Å beyond the sheet's outer plane of atoms, leaning from its nearest atom, with 1 Ga at 2.15 Å. Around a taken site of Ga, Ga–Se has closed from 4.19 to 3.20 Å."}, {"method": "r²SCAN+rVV10, roughly, in the small cell", "above_the_lowest_eV": 0.28, "net_spin_μB": 1, "structure": "One Cl lies 2.31 Å beyond the sheet's outer plane of atoms, leaning from its nearest atom, with 1 Se at 2.59 Å."}], "run_times": ["r²SCAN+rVV10 single point in our DFT code (48 atoms): 17 s on 4 vCPUs (AMD EPYC).", "r²SCAN+rVV10 rough relaxations of the search, up to eight in turn, in our DFT code, 18 runs (49 atoms): 51 to 13,971 s each on 4 vCPUs (AMD EPYC, Intel Xeon).", "relaxations with a learned potential, and not DFT (49 atoms): 8 s on one shared H100.", "relaxations with the learned potential PET-MAD, and not DFT (49 atoms): 219 s on 16 vCPUs (AMD EPYC).", "r²SCAN+rVV10 single point in our DFT code, 5 runs (144 to 145 atoms): 64 to 251 s each on 16 vCPUs (AMD EPYC, Intel Xeon).", "r²SCAN+rVV10 relaxation in our DFT code, 10 runs (145 atoms): 99 to 5,605 s each on 16 vCPUs (AMD EPYC, Intel Xeon).", "HSE06 single point in our DFT code (144 atoms): 14 s on one H200.", "HSE06 relaxation in our DFT code, 5 runs (145 atoms): 267 to 756 s each on 16 vCPUs (AMD EPYC, Intel Xeon).", "HSE06 relaxation in our DFT code, 4 runs (145 atoms): 16 to 34 s each on one H200.", "HSE06 search for a lower electronic state in our DFT code, 3 runs (145 atoms): 39 to 52 s each on one H200.", "r²SCAN+rVV10 search for a lower electronic state in our DFT code, 4 runs (145 atoms): 142 to 584 s each on 16 vCPUs (AMD EPYC, Intel Xeon).", "screened hybrid single point in our DFT code (144 atoms): 48 s on one H200.", "screened hybrid single point with a search for a lower electronic state in our DFT code, 3 runs (145 atoms): 58 to 126 s each on one H200.", "rev-vdW-DF2 single point in our DFT code (144 atoms): 47 s on 16 vCPUs (AMD EPYC).", "rev-vdW-DF2 relaxation with a search for a lower electronic state in our DFT code, 3 runs (145 atoms): 104 to 203 s each on 16 vCPUs (AMD EPYC).", "r²SCAN+rVV10 spin–orbit single point in our DFT code (144 atoms): 16 s on one H200.", "r²SCAN+rVV10 spin–orbit single point with a search for a lower electronic state in our DFT code, 2 runs (145 atoms): 15 to 41 s each on one H200.", "HSE06 search for a lower electronic state in our DFT code, in which at least one calculation stopped for want of memory (145 atoms): 781 s on 16 vCPUs (Intel Xeon).", "HSE06 search for a lower electronic state in our DFT code (145 atoms): 44 s on one H100.", "r²SCAN+rVV10 spin–orbit single point with a search for a lower electronic state in our DFT code (145 atoms): 17 s on one H100."]}